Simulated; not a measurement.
{"material": "amorphous La₀.₈Nb₀.₂O₁.₇ on monolayer WS₂", "family": "amorphous insulators on monolayer channels", "design": {"channel": "WS2", "host": "La", "guest": "Nb", "share": 0.2, "nitrogen": 0}, "what": "one periodic stack of amorphous La₀.₈Nb₀.₂O₁.₇ and monolayer WS₂, with two interfaces", "formula": "La32Nb8W12H8O72S24", "method": "A stack is periodic, with one perfect trigonal prismatic sheet of 12 formula units between the two faces of a film of the insulator. The film was melted and quenched alone by the learned potential PET-MAD, with every mass set to 25 u, and four hydrogens on each face, which extra anions balance (two H₂O in an oxide). Restraints kept it within 21 Å, the anions apart, and each hydrogen on an anion near its face. That potential, with D3's dispersion, laid the sheet on the film and set the stack's height. Then r²SCAN+rVV10 relaxed its atoms for up to about eight steps at Γ, and r²SCAN at one other k-point lined up the sheet and the film's middle by the potentials at their atoms. The insulator's edges are medians over 6 cells of the glass alone, which PET-MAD quenched and r²SCAN relaxed. They are from PBE0 with 1/ε∞ of exact exchange, in one snapshot of PET-MAD's zero-point and 300 K vibrations. The sheet is cut from the 2H crystal, as r²SCAN+rVV10 relaxes that. Its edges are the free sheet's in HSE06, each moved as spin–orbit coupling moves r²SCAN's. The code is our DFT code, but for the crystal, the spin–orbit shifts and the glass's ε∞, which are VASP's.", "check_against_measurements": {"summary": "This method failed its check, against 20 barriers for holes by photoemission on MoS₂ and WS₂ of one or more layers. A change of insulator was 1.31 eV off (root mean square), where 0.5 was allowed and predicting no change gives 1.28. The values were 1.0 eV off, and the worst, one each of TiO₂ and ZnO, 2.5 eV. Three changes of channel on silica were 0.95 eV off, against 0.57. Six conduction edges by internal photoemission were from 0.4 eV too low to 1.4 eV too high. These figures are from before hydrogen was tethered to the anions in the melt. The channel's gap, which the barrier for electrons subtracts, is unchecked, as are the density, the permittivity and the bonds.", "properties": {}}, "caveats": ["The barriers rest on the dipoles of the film's faces, which the potential and the assumed amount of hydrogen set, and the standard errors leave that out. The potential feels no long-range field, and nothing keeps a film unpolarised. So a stack's barriers are for the film's middle, between faces whose own can differ by 2 eV. An insulator that is grown on a sheet may meet it quite differently, and its screening of the sheet's gap isn't included.", "A stack has a gap if r²SCAN gives it over 0.3 eV at its one k-point. The others are averaged in, and the mean is unsound if they are the majority.", "By our own rule, a cell is partly crystallised if its cations' strongest Bragg peak is over half a perfect crystal's. Glassy ones have 0.15 to 0.4 of it, and some lie between.", "The hybrid's gaps of these glasses can miss those of real films by about 2 eV either way. Silica's is 9.9 eV against a measured 8.9 (Afanas'ev and Stesmans, 2000).", "The quick quench leaves defects in some films, such as molecules of water, or silicon with under four anions."], "this_stack": {"electron_barrier_ev": 3.038, "hole_barrier_ev": 0.302, "r2scan_gap_at_one_k_point_ev": 1.549}, "mean_of_all_stacks": {"electron_barrier_ev": 3.035, "hole_barrier_ev": 0.305, "percent_with_a_gap": 100.0}, "partly_crystallised": false, "strongest_bragg_peak_of_the_cations": 0.214, "closest_pair_across_without_hydrogen": {"atoms": "S–O", "angstrom": 2.63}, "hydrogens_on_no_anion": 0, "oxygens_with_two_or_more_hydrogens": 0, "quench_ps": 15.0, "structure_from_learned_potential": {"lattice_angstrom": [[10.97, 0.0, 0.0], [-5.485, 9.5, 0.0], [0.0, 0.0, 25.867]], "sites_fractional": [["W", 0.1474, 0.6505, 0.0585], ["S", 0.8149, 0.3181, 0.9972], ["S", 0.8144, 0.3168, 0.1179], ["W", 0.3141, 0.9843, 0.0578], ["S", 0.9802, 0.6502, 0.9987], ["S", 0.9808, 0.6503, 0.1192], ["W", 0.1479, 0.151, 0.0582], ["S", 0.8143, 0.8164, 0.9995], ["S", 0.8144, 0.8187, 0.1199], ["W", 0.3153, 0.4836, 0.058], ["S", 0.9818, 0.1516, 0.9982], ["S", 0.9825, 0.152, 0.1187], ["W", 0.4787, 0.8161, 0.0586], ["S", 0.1484, 0.4847, 0.9974], ["S", 0.1476, 0.4816, 0.1172], ["W", 0.4816, 0.3174, 0.058], ["S", 0.1457, 0.9835, 0.9976], ["S", 0.1488, 0.9852, 0.1187], ["W", 0.6473, 0.6498, 0.0598], ["S", 0.3148, 0.3172, 0.9975], ["S", 0.3152, 0.3172, 0.1186], ["W", 0.8164, 0.9855, 0.0588], ["S", 0.4825, 0.6515, 0.9991], ["S", 0.4793, 0.6507, 0.1193], ["W", 0.6473, 0.1516, 0.0574], ["S", 0.3125, 0.8165, 0.9986], ["S", 0.3137, 0.8181, 0.1187], ["W", 0.8137, 0.484, 0.0586], ["S", 0.4811, 0.1506, 0.9969], ["S", 0.4814, 0.1504, 0.1181], ["W", 0.9816, 0.8174, 0.0592], ["S", 0.6486, 0.4857, 0.9981], ["S", 0.6467, 0.4829, 0.1195], ["W", 0.9809, 0.3166, 0.0577], ["S", 0.6478, 0.9834, 0.9986], ["S", 0.6459, 0.9833, 0.1173], ["Nb", 0.6248, 0.8566, 0.6393], ["O", 0.6054, 0.7098, 0.5922], ["La", 0.0054, 0.9256, 0.8654], ["Nb", 0.9692, 0.9747, 0.5686], ["La", 0.0143, 0.6948, 0.2644], ["O", 0.0326, 0.7154, 0.8742], ["La", 0.6853, 0.8894, 0.7703], ["O", 0.5681, 0.2932, 0.6578], ["La", 0.3503, 0.5558, 0.5805], ["La", 0.4727, 0.173, 0.3901], ["O", 0.8095, 0.9976, 0.5975], ["La", 0.7606, 0.239, 0.2872], ["O", 0.4006, 0.3724, 0.5727], ["La", 0.0519, 0.4613, 0.7124], ["O", 0.1593, 0.2989, 0.8368], ["O", 0.1578, 0.2415, 0.6942], ["O", 0.6465, 0.9854, 0.3066], ["O", 0.4207, 0.486, 0.6605], ["La", 0.6434, 0.5124, 0.6244], ["O", 0.3036, 0.9933, 0.4686], ["Nb", 0.9617, 0.4938, 0.5881], ["O", 0.8771, 0.7902, 0.5496], ["La", 0.2981, 0.5445, 0.8379], ["O", 0.6022, 0.2693, 0.8152], ["O", 0.314, 0.0594, 0.7112], ["La", 0.1175, 0.049, 0.4477], ["O", 0.1724, 0.6397, 0.2178], ["O", 0.8956, 0.5846, 0.6374], ["O", 0.2188, 0.0025, 0.3682], ["La", 0.794, 0.5317, 0.4815], ["O", 0.3422, 0.2708, 0.4382], ["O", 0.2736, 0.0848, 0.8566], ["O", 0.8731, 0.2493, 0.7522], ["O", 0.964, 0.682, 0.3589], ["La", 0.9262, 0.1244, 0.6823], ["O", 0.8893, 0.0194, 0.8989], ["O", 0.4111, 0.6737, 0.4992], ["O", 0.5915, 0.5476, 0.4845], ["O", 0.4193, 0.0845, 0.5786], ["O", 0.7934, 0.4464, 0.2374], ["O", 0.0403, 0.4142, 0.2996], ["O", 0.0221, 0.9149, 0.257], ["O", 0.2789, 0.5389, 0.744], ["O", 0.1568, 0.083, 0.5435], ["La", 0.9217, 0.2064, 0.8402], ["Nb", 0.586, 0.8865, 0.3682], ["O", 0.5432, 0.6684, 0.2518], ["Nb", 0.0421, 0.3157, 0.358], ["Nb", 0.7972, 0.6999, 0.3648], ["La", 0.6688, 0.1843, 0.597], ["O", 0.0146, 0.6133, 0.5313], ["O", 0.8801, 0.5761, 0.7698], ["O", 0.8583, 0.2519, 0.3799], ["La", 0.3542, 0.8695, 0.7064], ["Nb", 0.0796, 0.6934, 0.7988], ["O", 0.5368, 0.0058, 0.7611], ["O", 0.4385, 0.8152, 0.6123], ["La", 0.2102, 0.7871, 0.3887], ["O", 0.7807, 0.875, 0.6878], ["La", 0.6809, 0.7959, 0.5007], ["O", 0.0561, 0.8583, 0.7841], ["O", 0.5611, 0.2542, 0.3093], ["O", 0.8472, 0.7591, 0.4355], ["La", 0.1693, 0.1118, 0.3016], ["O", 0.3267, 0.3782, 0.2968], ["O", 0.626, 0.5316, 0.3714], ["O", 0.4508, 0.6951, 0.3642], ["O", 0.169, 0.4616, 0.3999], ["O", 0.9151, 0.0329, 0.5007], ["O", 0.5154, 0.7572, 0.7007], ["O", 0.7771, 0.7612, 0.8423], ["O", 0.9708, 0.1487, 0.2907], ["La", 0.658, 0.5213, 0.8156], ["O", 0.7861, 0.6691, 0.2871], ["La", 0.466, 0.0181, 0.8427], ["O", 0.6488, 0.0332, 0.6668], ["O", 0.1156, 0.6984, 0.7197], ["La", 0.4081, 0.5073, 0.4258], ["La", 0.6555, 0.8214, 0.8988], ["O", 0.6872, 0.9395, 0.4298], ["La", 0.3113, 0.5948, 0.2785], ["La", 0.3756, 0.8872, 0.5293], ["O", 0.5211, 0.6698, 0.7982], ["O", 0.5057, 0.5367, 0.8868], ["La", 0.4519, 0.2552, 0.5143], ["La", 0.9246, 0.757, 0.7042], ["O", 0.4128, 0.7774, 0.8908], ["La", 0.5661, 0.4691, 0.2734], ["O", 0.791, 0.1126, 0.2193], ["O", 0.2801, 0.8024, 0.8005], ["O", 0.8785, 0.324, 0.648], ["O", 0.7598, 0.846, 0.3472], ["La", 0.6576, 0.2415, 0.7333], ["Nb", 0.4557, 0.5504, 0.728], ["La", 0.302, 0.1749, 0.6385], ["O", 0.4252, 0.3971, 0.7708], ["O", 0.6131, 0.0211, 0.5236], ["O", 0.4623, 0.9517, 0.3876], ["La", 0.799, 0.1687, 0.4723], ["O", 0.6486, 0.2864, 0.4545], ["O", 0.6619, 0.6013, 0.7223], ["O", 0.0833, 0.1708, 0.3782], ["O", 0.0377, 0.9825, 0.638], ["O", 0.2247, 0.7439, 0.3109], ["O", 0.7038, 0.4128, 0.5585], ["O", 0.6685, 0.0003, 0.8476], ["La", 0.7724, 0.879, 0.2568], ["O", 0.1365, 0.5359, 0.6159], ["La", 0.2106, 0.1701, 0.7725], ["O", 0.0712, 0.5174, 0.8142], ["O", 0.8892, 0.3265, 0.5435], ["O", 0.9487, 0.0522, 0.7828], ["H", 0.1444, 0.5862, 0.1862], ["H", 0.8015, 0.4288, 0.2013], ["H", 0.7546, 0.1112, 0.1854], ["H", 0.9688, 0.1849, 0.2567], ["H", 0.0259, 0.6545, 0.9021], ["H", 0.4828, 0.4788, 0.9172], ["H", 0.3077, 0.1674, 0.8781], ["H", 0.3637, 0.769, 0.9228]]}, "structure_after_r2scan": {"lattice_angstrom": [[10.97, 0.0, 0.0], [-5.485, 9.5, 0.0], [0.0, 0.0, 25.867]], "sites_fractional": [["W", 0.1205, 0.6344, 0.0616], ["S", 0.7872, 0.3021, 0.0007], ["S", 0.7872, 0.2999, 0.1218], ["W", 0.2869, 0.9679, 0.0607], ["S", 0.9529, 0.6335, 0.0015], ["S", 0.9558, 0.6353, 0.1228], ["W", 0.1192, 0.134, 0.0604], ["S", 0.7868, 0.7991, 0.0029], ["S", 0.7882, 0.8021, 0.1232], ["W", 0.2869, 0.467, 0.0611], ["S", 0.9525, 0.1336, 0.0], ["S", 0.9561, 0.1346, 0.1224], ["W", 0.4516, 0.7995, 0.0612], ["S", 0.12, 0.4672, 0.0003], ["S", 0.1196, 0.4656, 0.121], ["W", 0.4538, 0.3007, 0.0616], ["S", 0.1187, 0.9665, 0.9999], ["S", 0.1219, 0.9694, 0.1218], ["W", 0.619, 0.6331, 0.0633], ["S", 0.2878, 0.301, 0.0002], ["S", 0.2859, 0.2999, 0.1218], ["W", 0.7891, 0.9694, 0.0618], ["S", 0.4547, 0.634, 0.0014], ["S", 0.4504, 0.6332, 0.1229], ["W", 0.6202, 0.1348, 0.0611], ["S", 0.2854, 0.8003, 0.0008], ["S", 0.2866, 0.8019, 0.122], ["W", 0.7868, 0.4679, 0.0623], ["S", 0.4541, 0.135, 0.0002], ["S", 0.4532, 0.1332, 0.122], ["W", 0.955, 0.8013, 0.0621], ["S", 0.6212, 0.4688, 0.0017], ["S", 0.619, 0.466, 0.1236], ["W", 0.9534, 0.299, 0.0613], ["S", 0.6205, 0.9677, 0.001], ["S", 0.618, 0.9655, 0.1209], ["Nb", 0.6343, 0.8582, 0.6388], ["O", 0.6084, 0.7053, 0.5941], ["La", 0.0057, 0.9267, 0.8648], ["Nb", 0.9796, 0.9796, 0.5635], ["La", 0.0371, 0.7141, 0.263], ["O", 0.0388, 0.7195, 0.8759], ["La", 0.6924, 0.8908, 0.7705], ["O", 0.5711, 0.29, 0.6563], ["La", 0.3552, 0.5574, 0.581], ["La", 0.4955, 0.2034, 0.3861], ["O", 0.8046, 0.9886, 0.594], ["La", 0.7809, 0.2532, 0.2847], ["O", 0.4117, 0.3773, 0.572], ["La", 0.0451, 0.4689, 0.7097], ["O", 0.1625, 0.2946, 0.8416], ["O", 0.1649, 0.2325, 0.6978], ["O", 0.6674, 0.0006, 0.302], ["O", 0.42, 0.4775, 0.6615], ["La", 0.6497, 0.5121, 0.6256], ["O", 0.2922, 0.9734, 0.4622], ["Nb", 0.959, 0.4893, 0.5864], ["O", 0.8841, 0.7939, 0.5451], ["La", 0.3015, 0.5402, 0.8362], ["O", 0.5984, 0.2655, 0.8126], ["O", 0.3217, 0.0587, 0.7121], ["La", 0.1233, 0.0503, 0.4431], ["O", 0.1675, 0.6181, 0.2126], ["O", 0.905, 0.5847, 0.6403], ["O", 0.2495, 0.03, 0.3611], ["La", 0.8083, 0.5581, 0.4826], ["O", 0.3566, 0.2842, 0.4378], ["O", 0.2775, 0.0785, 0.8619], ["O", 0.8794, 0.2469, 0.7517], ["O", 0.9937, 0.7089, 0.3561], ["La", 0.9354, 0.1277, 0.6798], ["O", 0.8824, 0.9977, 0.9113], ["O", 0.4142, 0.6791, 0.4996], ["O", 0.6067, 0.5713, 0.4842], ["O", 0.4204, 0.0834, 0.5767], ["O", 0.8188, 0.4669, 0.2353], ["O", 0.0527, 0.4232, 0.2955], ["O", 0.0447, 0.9334, 0.2498], ["O", 0.2773, 0.5416, 0.7419], ["O", 0.1662, 0.082, 0.5374], ["La", 0.9282, 0.2121, 0.8371], ["Nb", 0.6101, 0.9057, 0.3654], ["O", 0.5647, 0.6869, 0.2475], ["Nb", 0.0582, 0.3252, 0.3541], ["Nb", 0.8226, 0.7204, 0.3635], ["La", 0.671, 0.1779, 0.5951], ["O", 0.021, 0.6158, 0.5319], ["O", 0.888, 0.5729, 0.7681], ["O", 0.8735, 0.2607, 0.3761], ["La", 0.3623, 0.8668, 0.7057], ["Nb", 0.0854, 0.6937, 0.7995], ["O", 0.5447, 0.0021, 0.7615], ["O", 0.4465, 0.8172, 0.6119], ["La", 0.2449, 0.8176, 0.384], ["O", 0.7891, 0.879, 0.6875], ["La", 0.682, 0.8156, 0.5045], ["O", 0.0583, 0.8563, 0.785], ["O", 0.5888, 0.2793, 0.3057], ["O", 0.8798, 0.787, 0.4323], ["La", 0.1929, 0.1329, 0.2955], ["O", 0.3483, 0.3965, 0.2926], ["O", 0.6508, 0.5513, 0.3711], ["O", 0.4653, 0.7169, 0.3631], ["O", 0.1864, 0.4704, 0.3952], ["O", 0.9249, 0.047, 0.5005], ["O", 0.5207, 0.7548, 0.7004], ["O", 0.7777, 0.7605, 0.8425], ["O", 0.9856, 0.1626, 0.2837], ["La", 0.6578, 0.5198, 0.8126], ["O", 0.8111, 0.6907, 0.2855], ["La", 0.4717, 0.0189, 0.8412], ["O", 0.6538, 0.0341, 0.6668], ["O", 0.1242, 0.7063, 0.7204], ["La", 0.4226, 0.5244, 0.4263], ["La", 0.6502, 0.8123, 0.8986], ["O", 0.7055, 0.9491, 0.428], ["La", 0.3328, 0.6129, 0.2764], ["La", 0.3688, 0.8841, 0.5289], ["O", 0.5236, 0.6749, 0.7994], ["O", 0.5098, 0.5337, 0.8886], ["La", 0.4606, 0.2609, 0.5134], ["La", 0.9317, 0.7592, 0.705], ["O", 0.4084, 0.771, 0.8947], ["La", 0.5927, 0.4902, 0.2735], ["O", 0.7924, 0.1231, 0.2115], ["O", 0.2844, 0.8014, 0.8017], ["O", 0.8747, 0.3195, 0.6481], ["O", 0.7782, 0.8629, 0.3454], ["La", 0.6603, 0.2352, 0.7304], ["Nb", 0.4551, 0.5542, 0.7268], ["La", 0.3085, 0.1759, 0.6388], ["O", 0.4214, 0.405, 0.7742], ["O", 0.6114, 0.02, 0.5191], ["O", 0.5002, 0.9888, 0.3841], ["La", 0.8007, 0.1793, 0.4688], ["O", 0.6629, 0.3048, 0.4544], ["O", 0.6631, 0.6006, 0.7232], ["O", 0.0986, 0.1793, 0.3725], ["O", 0.0444, 0.9937, 0.6338], ["O", 0.2529, 0.7679, 0.3027], ["O", 0.727, 0.4228, 0.5601], ["O", 0.6776, 0.0025, 0.8504], ["La", 0.7945, 0.897, 0.2554], ["O", 0.1352, 0.5284, 0.6154], ["La", 0.2221, 0.1688, 0.7743], ["O", 0.0724, 0.5167, 0.8191], ["O", 0.8959, 0.3209, 0.5435], ["O", 0.9555, 0.0499, 0.7879], ["H", 0.1004, 0.5183, 0.212], ["H", 0.829, 0.4505, 0.1993], ["H", 0.6995, 0.0819, 0.1962], ["H", 0.9955, 0.207, 0.2504], ["H", 0.0179, 0.6417, 0.8981], ["H", 0.4754, 0.463, 0.9152], ["H", 0.31, 0.166, 0.8803], ["H", 0.3319, 0.763, 0.9155]]}, "definitions": "The barrier for holes is the channel's valence edge less the insulator's, and that for electrons is the insulator's conduction edge less the channel's. By our own rule, the glass's valence edge passes over one filled level for every 20 anions, which in oxides usually puts it 0.2 to 0.7 eV under the highest, and with nitrogen can put it further. Its conduction edge passes over up to as many empty levels that are spread over fewer than ten atoms.", "run_times": ["r²SCAN and HSE06 on the channel in our DFT code, 2 runs (3 to 12 atoms): 22 to 28 s each on 16 vCPUs (AMD EPYC, Intel Xeon).", "melt, quench and vibrations of the glass with PET-MAD, 6 runs (92 atoms): 1,123 to 1,785 s each on 4 vCPUs (AMD EPYC, Intel Xeon).", "r²SCAN relaxation of the glass in our DFT code, 6 runs (92 atoms): 192 to 1,268 s each on 16 vCPUs (AMD EPYC, Intel Xeon).", "levels of the glass in our DFT code, once with HSE06 and twice with dielectric-dependent PBE0, 6 runs (92 atoms): 231 to 415 s each on 16 vCPUs (AMD EPYC, Intel Xeon).", "melt and quench of the film with PET-MAD, 16 runs (120 atoms): 794 to 2,094 s each on 4 vCPUs (AMD EPYC, Intel Xeon).", "relaxation of the sheet on the film with PET-MAD and D3, 16 runs (156 atoms): 284 to 570 s each on 4 vCPUs (AMD EPYC, Intel Xeon).", "r²SCAN+rVV10 relaxation of the stack in our DFT code, 16 runs (156 atoms): 83 to 172 s each on 16 vCPUs (AMD EPYC, Intel Xeon)."]}